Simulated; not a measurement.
{"formula": "KCaMnBr5", "space_group": "C2/c", "property": "Bader charges", "method": {"name": "r²SCAN+U+rVV10 (U = 1.7 eV on Mn), with Bader's analysis of the density", "program": "our DFT code", "known_error": "In our tests on over 100 crystals, our DFT code's and VASP's mean charges of an element differed by 0.01 e in the median, and by about 0.3 e at most, in perchlorates, where our DFT code's match a calculation with all the electrons."}, "notes": ["A Bader charge is not an oxidation state: in a salt it's usually smaller, and in an alloy it also counts how the atoms share the space.", "Our own script averages the atoms' charges, and gives any maximum of the density on a bond between two like atoms of a non-metal or metalloid to those atoms.", "The remaining notes are on the crystal's structure and ground state.", "In our tests on five chlorides and bromides, the gap in r²SCAN with a U was up to 1.5 eV too narrow.", "r²SCAN+U+rVV10 can choose the wrong magnetic order, or give one to a crystal that really has none."], "caution": "The crystal's structure or ground state is in some doubt; see the notes after the results.", "structure": {"cell": {"a": 9.266, "b": 12.472, "c": 10.126, "beta": 112.34}, "sites": [["K", "4e", 0, 0.3511, 0.25], ["Ca", "4a", 0, 0, 0], ["Mn", "4e", 0, 0.6824, 0.25], ["Br", "4e", 0, 0.093, 0.25], ["Br", "8f", 0.1307, 0.2066, 0.6217], ["Br", "8f", 0.1779, 0.4352, 0.9487]], "relaxed_in": "r²SCAN+U+rVV10 (U = 1.7 eV on Mn)", "starting_structure": "a calculated one from the Alexandria database"}, "values": {"mean_charges_e": {"K": 0.87, "Ca": 1.57, "Mn": 1.32, "Br": -0.75}, "mean_basin_volumes_Å3": {"K": 23.4, "Ca": 13.8, "Mn": 15.2, "Br": 43.2}}, "ground_state": {"method": "r²SCAN+U+rVV10", "program": "our DFT code", "energy_above_hull_meV_per_atom": 56, "magnetic_order": "antiferromagnetic", "kind_of_order_is_decided_in_this_method": false}, "notes_on_the_results": {"notes": ["The remaining notes are on the crystal's structure and ground state.", "The magnetic order is undecided, since the lowest states are too close to rank with confidence.", "The gap depends on the order: in r²SCAN+U+rVV10 and on the same k-points, another state, with a net moment of 5.0 μB per formula unit, has a gap that is 0.25 eV narrower."]}, "run_times": {"this_property": ["Our DFT code, r²SCAN+U+rVV10 single point with Bader charges (32 atoms, 48 k-points, spin-polarised): 64 s on 16 vCPUs (Intel Xeon)."]}}